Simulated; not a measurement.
{"formula": "CeNiAs", "space_group": "P-6m2", "property": "Bader charges", "method": {"name": "r²SCAN, with Bader's analysis of the density", "program": "our DFT code", "known_error": "In our tests on over 100 crystals, our DFT code's and VASP's mean charges of an element differed by 0.01 e in the median, and by about 0.3 e at most, in perchlorates, where our DFT code's match a calculation with all the electrons."}, "notes": ["A Bader charge is not an oxidation state: in a salt it's usually smaller, and in an alloy it also counts how the atoms share the space.", "Our own script averages the atoms' charges, and gives any maximum of the density on a bond between two like atoms of a non-metal or metalloid to those atoms.", "Electrons between the atoms, as in an electride, count as an atom's unless the density has a maximum there.", "The remaining notes are on the crystal's structure and ground state.", "A real form can lie above another if it is made at high pressure or temperature. DFT can also misrank two forms, as r²SCAN puts rutile above anatase, and hcp Co above bcc.", "r²SCAN leaves the 4f electron of trivalent Ce at the Fermi level, which can make an insulator a metal. A partly filled 4f shell has several states in r²SCAN, and a calculation can end in one that is up to 0.1 eV per atom above the lowest.", "r²SCAN can give a metal moments that are too large, or that the real one lacks, and can choose the wrong order."], "caution": "The crystal's structure or ground state is in some doubt; see the notes after the results.", "values": {"mean_charges_e": {"Ce": 1.54, "Ni": -0.45, "As": -1.09}, "mean_basin_volumes_Å3": {"Ce": 20.2, "Ni": 16.1, "As": 22.1}}, "structure": {"cell": {"a": 4.095, "c": 4.021}, "sites": [["Ce", "1a", 0, 0, 0], ["Ni", "1d", "1/3", "2/3", 0.5], ["As", "1f", "2/3", "1/3", 0.5]], "relaxed_in": "r²SCAN", "starting_structure": "a calculated one from the Materials Project"}, "ground_state": {"method": "r²SCAN", "program": "our DFT code", "energy_above_hull_meV_per_atom": 40, "magnetic_order": "ferromagnetic"}, "notes_on_the_results": {"notes": ["The remaining notes are on the crystal's structure and ground state.", "Another structure of this formula, one built by analogy with a form of CePdAs, in space group P6_3/mmc, lies 14 meV per atom below the crystal."]}, "run_times": {"this_property": ["Our DFT code, r²SCAN single point with Bader charges (3 atoms, 6,144 k-points, spin-polarised): 4.0 min on 4 vCPUs (AMD EPYC)."]}}